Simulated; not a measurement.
{"formula": "Y3Ir2", "space_group": "P-3m1", "property": "electric field gradients and quadrupole couplings", "method": {"name": "r²SCAN", "program": "dft", "known_error": "These runs use's own PAW data, which differ from the ground state's."}, "notes": ["The gradients are for atoms at rest. Vzz is the tensor's principal value of largest size. A coupling is the size of eQVzz/h, for the isotope's tabulated quadrupole moment Q (Stone, IAEA, INDC(NDS)-0833, 2021). A site's number counts its element's sites in the structure's order.", "Spin–orbit coupling is left out, which can move the gradients at and beside Ir. In our tests it moved some heavy elements' by next to nothing, and Bi's in Bi₂Se₃ by over half."], "caution": "Some of these results are doubtful; see the notes after them.", "structure": {"cell": {"a": 4.757, "c": 6.002}, "sites": [["Y", "1a", 0, 0, 0], ["Y", "2d", "1/3", "2/3", 0.3357], ["Ir", "2d", "1/3", "2/3", 0.831]], "relaxed_in": "r²SCAN", "starting_structure": "a calculated one from the Alexandria database"}, "values": {"sites": {"Y1": {"Vzz_1e21_V_per_m2": 7.15, "asymmetry": 0.0}, "Y2": {"Vzz_1e21_V_per_m2": -4.17, "asymmetry": 0.0}, "Ir": {"Vzz_1e21_V_per_m2": -8.37, "asymmetry": 0.0, "Vzz_axis": "along c (towards a neighbouring Y)", "isotope": "191Ir", "quadrupole_coupling_size_MHz": 165, "highest_NQR_line_MHz": 82.5}}}, "ground_state": {"method": "r²SCAN", "program": "dft", "energy_above_hull_meV_per_atom": 14, "magnetic_order": "none"}, "notes_on_the_results": {"notes": ["By Löwdin's projections in the DFT code, Ir's d orbitals hold 8.19 electrons, and dxy + dx²−y² − (dxz + dyz)/2 − dz² is 0.00, with z along the axis of Vzz. These counts move charge from anions to cations, so they compare only between sites with like neighbours, and to about 0.03 electron. A positive imbalance makes Vzz more positive, but uneven p orbitals, which aren't counted, often outweigh it.", "The gradient at Ir is less sure than the known error says.", "At Y1 and Y2, a coarser mesh of k-points may change the gradient by up to a quarter, or by 0.04 × 10²¹ V/m² where it is small."]}, "run_times": {"this_property": ["r²SCAN single point with electric field gradients (5 atoms, 3,888 k-points): 74 s on 4 vCPUs (Intel Xeon).", "r²SCAN single point with electric field gradients on a coarser k-mesh as a check (5 atoms, 1,764 k-points): 15 s on 4 vCPUs (Intel Xeon).", "r²SCAN single point (5 atoms, 864 k-points): 12 s on 4 vCPUs (AMD EPYC).", "Together these used 6.7 vCPU-minutes."]}}